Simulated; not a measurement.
{"title": "Ordered monolayers of R–COOH (R = 1H,1H,2H,2H-perfluorohexyl) on bare monoclinic WO₃(001)", "method": "Plane-wave PAW DFT in VASP 6.6.1, at 0 K with no vibrations. rev-vdW-DF2 relaxed the structures, and r²SCAN+rVV10, optB88-vdW and BEEF-vdW are single points on those. The three vdW-DFs use VASP's recommended PAW datasets at 500 eV, and r²SCAN+rVV10 harder ones at 600 eV. The single points have real-space projectors, a dipole correction and on a metal a finer mesh of k-points than the relaxations. Smearing is Gaussian, of 0.15 eV on a metal and otherwise 0.03, and energies are extrapolated to none. At each density, rigid molecules with extended chains were packed from random starts, the learned potential PET-MAD-S with D3 relaxed and varied the best of those, and DFT relaxed the lowest few. The free molecule is the lowest of up to four conformers, with its chain extended. A second search on the potential began from the lowest arrangements of the heads and their protons that it had found with ethyl tails.", "known_errors": "This kind of calculation missed our marks against measured monolayers, each of which was compared at its measured density, or else at the one with the lowest energy per molecule. For 33 layers the change of work function was off by 0.5 to 0.6 eV (69 to 87%, by the functional), mostly too negative, which is about as poor as guessing one value. Only 8 of those were measured from a clean face, and there rev-vdW-DF2 was off by 0.4 eV (56%). The tilts of 22 were off by 23° (109%), mostly too large. The thicknesses of 13 were off by 18%, and the densities of 18 by 19%, both mostly too small. The energies are unchecked. A second, harder search of 55 random layers found a packing over 0.1 eV lower for 3 of them, by up to 0.3 eV (16%). It moved their changes of work function, which depend strongly on the packing, by about 0.14 eV (12%) on average, and by up to 1.6 eV. Finer k-points moved 16 layers' energies by at most 0.02 eV (0.3% on average). The layer is a perfect crystal with at most three molecules in its cell, on a flat face. So small a cell can space the heads unevenly, which overstates a layer's crowding. A real layer has disordered chains, domains and pinholes, and may rebuild the face, as thiolates do on Cu, Ag and Au by binding adatoms. The search started from the stated form of the head, with acidic protons free to move, so another form may be lower. No barrier to forming the layer, or to its falling apart, was calculated. The energies leave out the entropy that a gas loses on binding, and any solvent, so they don't by themselves say which density forms. ", "face": {"name": "bare monoclinic WO₃(001)", "made": "The slab was cut from the bulk crystal, with 4 layers of octahedra, of which the lowest 2 are held. Half of the outer W keep their upright O. Its back is bare and relaxed. It keeps the lattice constants of r²SCAN+rVV10, and was relaxed again in each layer's own cell.", "caveat": "The crystal's relaxed lattice is up to 2.5% from the measured one (Acta Cryst. B 25, 1420), and the slab's W planes lie 3 to 4% further apart than in that relaxed crystal."}, "molecule": {"formula": "C₇H₅F₉O₂", "smiles": "OC(=O)CCC(F)(F)C(F)(F)C(F)(F)C(F)(F)F", "R": "1H,1H,2H,2H-perfluorohexyl"}, "equation": "R–COOH → RCOO* + H*", "notation": "* marks what is on the face, and a negative energy is downhill from the clean face and the gas. The H* is on one of the face's anions. A tilt is from the face's normal, and the thickness runs from the clean face's highest atom to each molecule's highest, both other than H, and is averaged over the cell's molecules. The change of work function is that of the vacuum level over the face, against that under the slab. It leaves out band bending.", "layers": [{"molecules_per_nm²": 3.69, "area_per_molecule_Å²": 27.1, "molecules_in_the_cell": 2, "k_points": "2×2", "energy_of_the_equation_per_molecule_eV": {"rev-vdW-DF2": -1.76, "r²SCAN+rVV10": -1.95, "optB88-vdW": -2.16, "BEEF-vdW": -1.41}, "energy_per_area_in_rev-vdW-DF2_eV_per_nm²": -6.5, "change_of_work_function_eV": {"rev-vdW-DF2": -0.65, "r²SCAN+rVV10": -0.67, "optB88-vdW": -0.65, "BEEF-vdW": -0.62}, "tilt_of_each_tail_degrees": [27, 26], "thickness_Å": 8.2, "gauche_bonds_within_the_cell's_tails": 0, "each_molecule's_bonds_to_the_face_Å": ["O–W 2.21", "O–W 2.25"], "packings_relaxed_with_the_potential": 436, "DFT's_other_packings_above_it_eV_per_molecule": [0.01, 0.04], "doubts": ["Some of these results are doubtful; see the notes after them."], "notes_on_the_results": {"doubts": ["Protons moved as it relaxed. In each cell the molecules have given none to the face, where by the equation they give 2. The values are of the relaxed structure."]}}, {"molecules_per_nm²": 1.84, "area_per_molecule_Å²": 54.2, "molecules_in_the_cell": 1, "k_points": "2×2", "energy_of_the_equation_per_molecule_eV": {"rev-vdW-DF2": -1.67, "r²SCAN+rVV10": -1.88, "optB88-vdW": -2.04, "BEEF-vdW": -1.29}, "energy_per_area_in_rev-vdW-DF2_eV_per_nm²": -3.1, "change_of_work_function_eV": {"rev-vdW-DF2": -1.06, "r²SCAN+rVV10": -1.07, "optB88-vdW": -1.07, "BEEF-vdW": -1.06}, "tilt_of_each_tail_degrees": [68], "thickness_Å": 5.1, "gauche_bonds_within_the_cell's_tails": 0, "each_molecule's_bonds_to_the_face_Å": ["O–W 2.24"], "packings_relaxed_with_the_potential": 240, "DFT's_other_packings_above_it_eV_per_molecule": [0.06, 0.07], "doubts": ["Some of these results are doubtful; see the notes after them."], "notes_on_the_results": {"doubts": ["Protons moved as it relaxed. In each cell the molecules have given none to the face, where by the equation they give 1. The values are of the relaxed structure."]}}], "between_the_densities": {"molecules_per_nm²_with_the_lowest_energy_per_molecule": {"rev-vdW-DF2": 3.69, "r²SCAN+rVV10": 3.69, "optB88-vdW": 3.69, "BEEF-vdW": 3.69}, "one_density_is_within_0.05_eV_of_the_lowest_in_every_method": true, "energy_of_each_added_molecule_eV": {"from 1.84 to 3.69 per nm²": {"rev-vdW-DF2": -1.8, "r²SCAN+rVV10": -2.0, "optB88-vdW": -2.3, "BEEF-vdW": -1.5}}, "note": "An added molecule's energy is a small difference between two layers, which magnifies their errors several times."}, "structure_of_one_layer": {"molecules_per_nm²": 3.69, "cell_Å": [[5.187, 5.208, 0.0], [-5.229, 5.208, 0.0], [0.0, 0.0, 48.0]], "atoms_Å": ["O -0.80 6.32 1.00 held", "O -1.10 1.44 1.01 held", "O 2.88 4.85 2.70 held", "O -2.56 7.49 2.78 held", "O -4.86 5.13 2.78 held", "W 4.05 6.33 2.66 held", "W -1.08 6.26 2.66 held", "O -2.29 4.81 2.75 held", "O 0.05 7.77 3.19 held", "W -3.74 3.76 3.41 held", "W 1.56 3.66 3.41 held", "O 0.37 5.11 3.17 held", "O 2.63 7.51 3.17 held", "O 0.11 2.53 3.24 held", "O 4.07 5.95 4.96 held", "O -1.42 6.23 4.98 held", "O 1.92 3.69 5.10 held", "O -3.69 4.07 5.10 held", "O 0.40 7.39 6.67 held", "O -2.21 2.54 6.73 held", "O 0.05 4.71 6.72 held", "W -1.01 6.20 6.66 held", "W -1.07 1.10 6.66 held", "O 0.46 2.13 6.73 held", "O 2.63 5.15 7.22 held", "W 1.60 3.62 7.29 held", "W -3.71 3.69 7.29 held", "O -0.02 9.96 7.22 held", "O -2.19 7.70 7.23 held", "O -2.53 5.11 7.28 held", "O -0.68 6.24 8.86 held", "O -0.98 1.37 8.87 held", "O 1.50 8.45 9.00", "O 1.21 3.57 9.01", "O 3.13 4.65 10.55", "O -2.55 7.25 10.67", "O -4.63 5.12 10.64", "W 4.23 6.15 10.59", "W -1.02 6.16 10.59", "O -2.03 4.60 10.62", "O 0.03 7.73 11.14", "W 1.59 8.75 11.17", "W 1.60 3.58 11.17", "O 0.56 5.15 11.09", "O 2.68 7.23 11.12", "O 0.09 2.48 11.21", "O 4.22 5.77 12.78", "O -1.30 6.04 12.77", "O 1.99 3.61 12.89", "O -3.51 3.91 12.89", "O 0.03 7.74 14.50", "O -2.55 2.01 14.54", "O 0.54 5.11 14.68", "W -1.03 6.20 14.51", "W 4.19 6.19 14.49", "O 0.10 2.50 14.46", "O 3.15 4.65 15.11", "W 1.61 3.58 15.08", "W 1.59 8.79 15.08", "O 0.50 10.33 15.06", "O -2.58 7.20 14.93", "O -2.03 4.61 15.06", "O 1.50 8.38 16.79", "O 1.28 3.45 16.80", "O 0.81 6.38 18.28", "C -0.30 5.92 17.75", "O -0.76 6.40 16.69", "C -1.04 4.84 18.49", "C -0.34 4.37 19.76", "C -1.27 3.54 20.63", "F -1.69 2.40 19.95", "F -2.41 4.25 20.93", "C -0.58 3.09 21.95", "F 0.01 4.19 22.52", "F 0.41 2.20 21.60", "C -1.48 2.42 23.04", "F -2.03 1.29 22.51", "F -2.48 3.28 23.39", "C -0.74 2.03 24.37", "F -1.61 1.34 25.14", "F -0.35 3.14 25.04", "F 0.34 1.26 24.13", "H -2.03 5.28 18.72", "H -1.23 4.02 17.78", "H -0.02 5.24 20.37", "H 0.55 3.78 19.54", "O 4.17 6.61 16.70", "C 4.75 6.07 17.67", "O 5.88 6.53 18.15", "C 4.15 4.87 18.35", "C 4.86 4.44 19.63", "C 3.96 3.59 20.50", "F 3.57 2.44 19.83", "F 2.80 4.27 20.80", "C 4.66 3.16 21.83", "F 5.24 4.28 22.38", "F 5.66 2.28 21.49", "C 3.77 2.50 22.92", "F 3.22 1.36 22.40", "F 2.77 3.35 23.28", "C 4.52 2.11 24.24", "F 3.65 1.45 25.05", "F 4.96 3.21 24.89", "F 5.58 1.30 24.00", "H 3.09 5.14 18.54", "H 4.11 4.07 17.59", "H 5.15 5.32 20.22", "H 5.78 3.88 19.41", "H 1.16 7.16 17.70", "H 0.97 2.16 17.62"]}, "run_times": ["rev-vdW-DF2 relaxation of a molecule in VASP, with the learned potential PET-MAD-S choosing the steps, 2 runs (23 atoms): 776 to 960 s each on 32 vCPUs (AMD EPYC).", "single points of a molecule in VASP, in rev-vdW-DF2, optB88-vdW, BEEF-vdW (23 atoms): 309 s on 32 vCPUs (AMD EPYC).", "single points of a molecule in VASP, in r²SCAN+rVV10 (23 atoms): 320 s on 32 vCPUs (AMD EPYC).", "search over packings with the learned potential PET-MAD-S and D3, 6 runs (86 to 110 atoms): 720 to 1,752 s each on 32 vCPUs (AMD EPYC, Intel Xeon).", "rev-vdW-DF2 relaxation in VASP, with the learned potential PET-MAD-S choosing the steps, 9 runs (64 to 110 atoms): 1,087 to 4,560 s each on 32 vCPUs (AMD EPYC, Intel Xeon).", "single points in VASP, in rev-vdW-DF2, optB88-vdW, BEEF-vdW, 3 runs (64 to 110 atoms): 596 to 1,217 s each on 32 vCPUs (AMD EPYC, Intel Xeon).", "single points in VASP, in r²SCAN+rVV10, 3 runs (64 to 110 atoms): 817 to 1,286 s each on 32 vCPUs (AMD EPYC, Intel Xeon).", "single points in VASP, in rev-vdW-DF2, with spin, 2 runs (87 to 110 atoms): 725 to 845 s each on 32 vCPUs (AMD EPYC).", "search over packings with the learned potential PET-MAD-S and D3, 6 runs (75 to 87 atoms): 401 to 786 s each on 16 vCPUs (AMD EPYC, Intel Xeon)."]}